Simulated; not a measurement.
{"what": "The passage of one CH₄ molecule from the gas through monolayer 1H-MoS₂ with a hole of one ring (three Mo and three S columns).", "series": ["Gases through monolayer 1H-MoS₂ with a hole of one ring (three Mo and three S columns) (the gas changes)", "CH₄ through openings in monolayer 1H-MoS₂ (the opening changes)", "CH₄ through sheets with a hole of one ring (three metal and three chalcogen columns) (the sheet changes)"], "method": "Plane-wave PAW DFT in VASP 6.6.1, with Gaussian smearing of 0.01 eV, and a correction of the energy for the cell's dipole. Structures, and every value that names no other method, are from r²SCAN+rVV10 on Γ alone, at its own lattice constant. Structures, paths and vibrations are on quicker settings (450 eV, coarser grids and softer datasets), and the values under energies are single points at 500 eV. At each minimum and top the next lower total moment was tried too. So was the next higher, if the free guest and the empty sheet have that much, if moments were opposed, or if the gap for turning a spin was under 1.2 eV. Where a low-lying state had two or more unpaired electrons on separate atoms, one start with those opposed was tried as well. The values of HSE06+D3(BJ), rev-vdW-DF2, RPBE+D3(0) are single points at those structures, from r²SCAN+rVV10's lowest spin state and any of another total within 0.4 eV, and not their own minima or saddles. D3 is added by the library dftd3, with no three-body term. Each value under energies includes the change that r²SCAN+rVV10 gave on a shifted 2×2 k-mesh. The periodic cell is neutral, with one guest, and the sheet free-standing, with no substrate or field. Spin is collinear, with no spin–orbit coupling. Energies are static, with no zero-point or thermal terms, except where they say so.", "search": "The learned potential PET-MAD-S 1.6 proposed the structures. It relaxed the gas from 36 random places and turns within the sheet, each at a fixed height and within 3.9 Å of the defect's middle, and from ten above it. From 6 of the lowest of those in which the gas and the sheet stayed whole, it pulled the gas out to both sides, which gave 6 whole ways through. r²SCAN+rVV10 followed the lowest 2 unlike ones from end to end, by our own optimiser: each image was relaxed across the path, with a spring to its proposed place, and the saddles of any highest humps were then converged with no spring. A saddle's order was tested only in the gas's own vibrations. Minima were relaxed in r²SCAN+rVV10 with every atom free and the cell fixed. No way was tried on which the gas comes out in pieces or changes atoms with the sheet, and reactions weren't searched for, so a lower route or minimum may exist.", "lab_check": "This kind missed four of its five marks against measurements, in r²SCAN+rVV10, one of them only for want of two rates. The barriers out of bilayer silica's cage for Ar, Kr and Xe are 1% under, 11% over and 22% over those that we infer from release temperatures on Ru (Zhong et al., Adv. Funct. Mater. 29, 1806583), so their rise from Ar to Xe is 57% too steep. Ten wells on graphene are 19% deeper in all than values scaled from graphite's, and neon's twice as deep. Three wells' heights are within 4%. Of twelve measured limits on rates through perfect sheets, ten are met, and for two we have no rate. We found no measured barrier for a known vacancy, boundary or hole, so those are unchecked.", "known_errors": "The search can miss a lower path or minimum. Eight random cases were searched again, harder and from another seed: seven gave the same within 2 meV, and one a top 16% higher. In cells 1.8 times as large, three cases on graphene and h-BN had tops and wells within 7%. The other functionals are at the main one's lattice constant, so part of their spread is strain. In graphene and h-BN, RPBE gains about 0.8 eV for each Å by which the sheet's bonds lengthen in all, which can be most of a low barrier, and rev-vdW-DF2 a third of that. On the chalcogenides that turns the relaxations' noise into up to 0.01 eV, or all of helium's well. ", "definitions": "Energies count from the free, relaxed gas and the empty sheet, unless they say otherwise. The path runs from above the sheet to below it. A height is that of the gas's centre of mass over the sheet's middle plane, as that lies about the opening. A well is a minimum in which the gas is whole, and none of its atoms lies within 1.2 times their covalent radii's sum of one of the sheet's. A minimum that fails that test counts as bonded, but for a noble gas's. The energy that is simply called the well's is that of the lowest before the path's first hump, or where the faces are alike, of any deeper one after its last, whose mirror image would come first. One within the opening is any between the first and last humps, and can lie outside the sheet. The contacts are the shortest, and the tightest for the atoms' covalent radii, and needn't be whole shells. An element's widening is the mean move, away from the gas and within the sheet's plane, of its atom that is nearest to the gas and any up to 0.3 Å further.", "empty_sheet": {"cell": "Mo24S48", "lattice_constant_A": 3.176, "faces_are_alike": true, "widest_straight_channel_radius_to_the_nuclei_A": 3.45, "cell_moment_muB": 0, "largest_opposed_moments_in_the_atoms'_spheres_muB": {"HSE06+D3(BJ)": [0.58, -0.56]}, "gap_between_the_cells_levels_at_Γ_eV": {"HSE06+D3(BJ)": 0.88}, "about": "This is the lowest form that was found from starts near the plain cut. One whose atoms have hopped to other sites could be lower.", "largest_move_as_the_opening_relaxed_A": 0.22}, "free_gas": {"bonds_A": ["C–H 1.090", "C–H 1.090", "C–H 1.090", "C–H 1.090"], "moment_muB": 0}, "outcome": "In r²SCAN+rVV10 the path's images show no hump of over 0.02 eV, so no saddle was climbed. The gas bonds to the opening on its way, so it may stay there, and block it or react further, instead of passing. The search met a minimum in which the gas has bonded to the sheet, 0.59 eV under the free gas in r²SCAN+rVV10, which includes any change in the sheet's own form.", "energies": {"well_over_the_free_gas_eV": {"r²SCAN+rVV10": -0.41, "HSE06+D3(BJ)": -0.5, "rev-vdW-DF2": -0.34, "RPBE+D3(0)": -0.33}, "bonded_minimum_over_the_free_gas_eV": {"r²SCAN+rVV10": -0.59, "HSE06+D3(BJ)": -0.85, "rev-vdW-DF2": -0.42, "RPBE+D3(0)": -0.31}}, "agreement": {"well_over_the_free_gas": "The 4 functionals span 0.17 eV (41% of r²SCAN+rVV10's value), and agree on the sign."}, "well": {"height_A": -0.2, "from_the_axis_A": 0.07, "own_bonds_A": ["C–H 1.101", "C–H 1.100", "C–H 1.098", "C–H 1.088"], "closest_contacts_A": ["H to Mo 2.76", "H to Mo 2.76", "H to Mo 2.88", "C to Mo 3.60"], "bader_charge_e": -0.06, "largest_move_of_a_sheet_atom_A": 0.04, "cell_moment_muB": 0, "largest_opposed_moments_in_the_atoms'_spheres_muB": {"HSE06+D3(BJ)": [0.47, -0.66]}, "gap_between_the_cells_levels_at_Γ_eV": {"HSE06+D3(BJ)": 0.85}}, "bonded_minimum": {"height_A": -0.04, "from_the_axis_A": 1.14, "own_bonds_A": ["C–H 1.091", "C–H 1.115", "C–H 1.091", "C–H 1.115"], "closest_contacts_A": ["C to Mo 2.51", "H to Mo 2.16", "H to Mo 2.16"], "bader_charge_e": 0.02, "largest_move_of_a_sheet_atom_A": 0.11, "cell_moment_muB": 0, "largest_opposed_moments_in_the_atoms'_spheres_muB": {"r²SCAN+rVV10": [0.6, -0.6], "HSE06+D3(BJ)": [0.77, -0.77], "RPBE+D3(0)": [0.28, -0.28]}, "gap_between_the_cells_levels_at_Γ_eV": {"r²SCAN+rVV10": 0.5, "HSE06+D3(BJ)": 0.94}}, "path": {"about": "In r²SCAN+rVV10 on the quicker settings and the coarser mesh, with the smearing's entropy. Here energies count from the first image, in which the gas is already near the sheet, at about -0.06 eV from the free gas. The images include the saddles that were climbed. The others are only roughly relaxed, on springs, and can lie a few per cent over those. Of two humps that mirror each other only one was climbed. ", "images_height_A": [5.21, 4.67, 4.14, 3.61, 3.13, 2.67, 2.19, 1.74, 1.36, 0.92, 0.48, -0.06, -0.55, -0.95, -1.4, -1.77, -2.2, -2.68, -3.14, -3.61, -4.14, -4.67, -5.21], "images_eV": [0.0, -0.03, -0.06, -0.07, -0.09, -0.12, -0.14, -0.16, -0.22, -0.29, -0.37, -0.43, -0.35, -0.28, -0.22, -0.15, -0.14, -0.12, -0.08, -0.07, -0.05, -0.03, 0.0]}, "structures": {"about": "Cartesian positions in Å, from r²SCAN+rVV10, of the guest and then of 24 of the sheet's atoms about its way.", "cell": [[14.29, 8.25, 0.0], [-14.29, 8.25, 0.0], [0.0, 0.0, 17.0]], "empty": ["Mo 4.66 -0.90 0.00", "Mo 3.16 1.83 0.00", "S 4.70 0.93 1.55", "S 4.70 0.93 -1.55", "S -3.15 3.60 1.56", "S -3.15 3.60 -1.55", "Mo -1.55 4.48 0.00", "S 0.00 3.46 1.52", "S 0.00 3.45 -1.51", "Mo 1.55 4.48 0.00", "S 3.15 3.60 1.56", "S 3.15 3.61 -1.56", "Mo -3.10 -3.59 0.00", "S -1.55 -4.53 1.56", "Mo 0.00 -3.66 0.00", "Mo 3.10 -3.58 0.00", "S 2.99 -1.72 1.51", "S 3.00 -1.72 -1.52", "Mo -4.66 -0.90 0.00", "S -2.99 -1.72 1.51", "S -2.99 -1.72 -1.51", "S -4.70 0.93 1.55", "S -4.70 0.93 -1.55", "Mo -3.16 1.83 0.00"], "well": ["C -0.02 0.06 -0.20", "H 1.01 0.09 0.17", "H -0.54 0.96 0.16", "H -0.51 -0.82 0.22", "H -0.03 0.03 -1.29", "Mo 4.67 -0.90 0.00", "Mo 3.16 1.81 0.00", "S 4.70 0.92 1.55", "S 4.70 0.92 -1.56", "S -3.15 3.61 1.55", "S -3.15 3.61 -1.55", "Mo -1.56 4.50 0.00", "S 0.00 3.48 1.52", "S 0.00 3.49 -1.52", "Mo 1.55 4.49 0.00", "S 3.15 3.59 1.55", "S 3.15 3.60 -1.55", "Mo -3.12 -3.59 0.00", "S -1.55 -4.53 1.55", "Mo -0.01 -3.65 0.00", "Mo 3.12 -3.59 0.00", "S 3.01 -1.74 1.51", "S 3.01 -1.74 -1.52", "Mo -4.66 -0.90 0.00", "S -3.01 -1.75 1.52", "S -3.01 -1.74 -1.51", "S -4.69 0.93 1.55", "S -4.69 0.93 -1.55", "Mo -3.15 1.83 0.00"], "bonded_minimum": ["C -0.01 -1.15 -0.04", "H 0.90 -0.53 -0.05", "H 0.02 -1.74 -0.98", "H -0.94 -0.58 -0.05", "H 0.01 -1.70 0.93", "Mo 4.71 -0.92 0.00", "Mo 3.16 1.85 0.00", "S 4.70 0.93 1.55", "S 4.70 0.93 -1.54", "S -3.15 3.62 1.56", "S -3.15 3.62 -1.56", "Mo -1.55 4.49 0.00", "S 0.00 3.45 1.51", "S 0.00 3.45 -1.51", "Mo 1.55 4.49 0.00", "S 3.15 3.61 1.56", "S 3.15 3.61 -1.56", "Mo -3.12 -3.59 0.00", "S -1.55 -4.53 1.55", "Mo 0.00 -3.66 0.00", "Mo 3.12 -3.59 0.00", "S 3.08 -1.74 1.52", "S 3.09 -1.74 -1.53", "Mo -4.71 -0.92 0.00", "S -3.08 -1.74 1.52", "S -3.09 -1.74 -1.53", "S -4.70 0.93 1.55", "S -4.70 0.93 -1.54", "Mo -3.16 1.86 0.00"]}, "run_times": ["r²SCAN+rVV10 relaxations of the perfect sheet's unit in VASP, at eight lattice constants (3 atoms): 1,317 s on 8 vCPUs (AMD EPYC).", "starting structures, relaxed by the learned potential PET-MAD-S 1.6, 2 runs (72 atoms): 32 to 167 s each on 4 vCPUs (AMD EPYC, Intel Xeon).", "r²SCAN+rVV10 relaxation in VASP, with any trials of other spin states, 7 runs (72 to 77 atoms): 2,685 to 22,342 s each on 32 vCPUs (AMD EPYC, Intel Xeon).", "r²SCAN+rVV10 relaxation in VASP, with any trials of other spin states (5 atoms): 128 s on 8 vCPUs (AMD EPYC).", "a search for resting places and paths, by the learned potential PET-MAD-S 1.6 (77 atoms): 967 s on 8 vCPUs (AMD EPYC).", "r²SCAN+rVV10 relaxation of one image across its path, in VASP, 46 runs (77 atoms): 1,516 to 14,068 s each on 16 vCPUs (AMD EPYC, Intel Xeon).", "single points in VASP, with any trials of other spin states, by r²SCAN+rVV10, rev-vdW-DF2, RPBE+D3(0), 3 runs (72 to 77 atoms): 18,178 to 21,429 s each on 16 vCPUs (AMD EPYC, Intel Xeon).", "single points in VASP, with any trials of other spin states, by r²SCAN+rVV10, HSE06+D3(BJ), 3 runs (72 to 77 atoms): 17,677 to 19,954 s each on 32 vCPUs (AMD EPYC, Intel Xeon).", "the guest's vibrations by finite differences, in r²SCAN+rVV10, in VASP (5 atoms): 1,529 s on 8 vCPUs (AMD EPYC).", "single points in VASP, with any trials of other spin states, by r²SCAN+rVV10, rev-vdW-DF2, RPBE+D3(0) (5 atoms): 201 s on 8 vCPUs (AMD EPYC).", "single points in VASP, with any trials of other spin states, by r²SCAN+rVV10, HSE06+D3(BJ) (5 atoms): 210 s on 8 vCPUs (Intel Xeon).", "single points in VASP, with any trials of other spin states, by r²SCAN+rVV10 (5 atoms): 59 s on 8 vCPUs (Intel Xeon)."]}